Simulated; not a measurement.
{"formula": "Sc2O3", "space_group": "C2/m", "property": "surface energy and band edges", "of": {"face": "(2 0 -1)", "termination": "O, with O at 0.14 Å and 2 Sc at 0.89 Å beneath it as cut"}, "method": {"name": "r²SCAN on a slab, with HSE06 for the band edges that are marked so", "program": "dft", "known_error": "In our tests on ten faces, ionisation energies were on average 0.4 eV off in HSE06 and 0.8 in r²SCAN, and up to 1.1 and 1.7 too low (MgO), and seven faces' affinities 0.3 and 0.4 eV off on average, and up to 0.9 and 1.2; the surface energy is untested."}, "notes": ["The cut breaks 13.3 Sc–O (2.09 to 2.10 Å) bonds per nm², for the two new faces together.", "The slab is bare and stoichiometric. A learned potential (PET-OMat) chose its cut and starting positions, from which r²SCAN relaxed it, with its middle held. A reconstruction may have been missed.", "The remaining notes are on the crystal's structure and ground state.", "The gap in r²SCAN is typically 20 to 30% too narrow, by our tests."], "caution": "The crystal's structure or ground state is in some doubt; see the notes after the results.", "values": {"surface_energy_J_per_m2": 0.85, "ionisation_energy_eV": 7.24, "electron_affinity_eV": 3.18, "ionisation_energy_hse06_eV": 7.97, "electron_affinity_hse06_eV": 2.74, "gap_at_face_eV": 4.05, "tensile_surface_stress_averaged_over_directions_N_per_m": 3.8, "outer_atoms_move_out_from_slab_middle_A": {"O": -0.09}}, "structure": {"cell": {"a": 13.244, "b": 3.192, "c": 7.995, "beta": 100.61}, "sites": [["Sc", "4i", 0.1358, 0, 0.4867], ["Sc", "4i", 0.1917, 0, 0.1365], ["Sc", "4i", 0.4689, 0, 0.184], ["O", "2a", 0, 0, 0], ["O", "4i", 0.033, 0, 0.6586], ["O", "4i", 0.2907, 0, 0.3785], ["O", "4i", 0.3263, 0, 0.0349], ["O", "4i", 0.3741, 0, 0.7206]], "relaxed_in": "r²SCAN", "starting_structure": "a calculated one from the Open Quantum Materials Database", "slab": {"atoms": 45, "thickness_A": 16.6, "surface_cell": {"a": 3.19, "b": 9.53, "gamma": 80.4}}}, "ground_state": {"method": "r²SCAN", "program": "dft", "energy_above_hull_meV_per_atom": 66, "magnetic_order": "none"}, "notes_on_the_results": {"notes": ["The remaining notes are on the crystal's structure and ground state.", "The crystal lies 66 meV per atom above another structure of this formula, a measured one (COD 4501808) in space group Ia-3."]}, "run_times": {"this_property": ["The learned potential PET-OMat, first guess at the structure, which DFT may not use (15 atoms): 14 s on 4 vCPUs (AMD EPYC).", "The learned potential PET-OMat, screening and relaxations of candidate slabs, 3 runs (at most 128 atoms): from 83 s (1 face) to 9.6 min (16 faces) on 16 vCPUs (AMD EPYC), summing to 13 min.", "r²SCAN relaxation in a fixed cell, 6 runs (cell with vacuum): from 13 s (30 atoms, 12 k-points, 5 steps) to 2.0 min (165 atoms, 6 k-points, 6 steps) on 16 vCPUs (AMD EPYC), summing to 4.4 min.", "r²SCAN single point, 5 runs: from 13 s (15 atoms, 105 k-points) to 32 s (60 atoms, 4 k-points, cell with vacuum) on 4 vCPUs (AMD EPYC), summing to 1.8 min.", "r²SCAN single point, 7 runs: from 10 s (30 atoms, 48 k-points) to 63 s (165 atoms, 6 k-points, cell with vacuum) on 16 vCPUs (AMD EPYC), summing to 3.1 min.", "r²SCAN single point with band energies, 3 runs (cell with vacuum): from 29 s (45 atoms, 21 k-points, bands at 25 k-points) to 2.5 min (165 atoms, 6 k-points, bands at 17 k-points) on 16 vCPUs (AMD EPYC), summing to 4.1 min.", "r²SCAN single point with band energies, 2 runs (15 atoms, bands at 1 k-point): 6 s (36 k-points) and 7 s (60 k-points) on 4 vCPUs (AMD EPYC).", "HSE06 single point with band energies (15 atoms, 36 k-points, bands at 4 k-points): 17 s on 16 vCPUs (AMD EPYC).", "HSE06 single point, 3 runs (cell with vacuum): from 4.3 min (30 atoms, 8 k-points) to 37 min (105 atoms, 2 k-points) on 16 vCPUs (AMD EPYC), summing to 60 min.", "Together these used 23 vCPU-hours.", "These runs were for 3 cuts of its faces together."]}}